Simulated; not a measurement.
{"formula": "Bi2S3", "space_group": "Pnma", "property": "relaxed structure and ground state", "method": {"name": "r²SCAN", "program": "dft", "spin_orbit_shift_from": {"band gap": "r²SCAN+SOC", "formation energy": "r²SCAN+SOC"}, "in_general": "The crystal is relaxed with density functional theory in a plane-wave PAW code, using r²SCAN, a meta-GGA functional, with spin. DFT starts from a learned potential's guess (PET-MAD or PET-OMat) where that lies near the starting structure, and from the starting structure too where the guess goes far. A few collinear magnetic orders are tried wherever a moment survives, and the relaxation keeps the starting symmetry unless such an order lowers it. All this is at 0 K, for perfectly ordered crystals, without zero-point energy, spin–orbit coupling, a Hubbard U or long-range dispersion forces."}, "structure": {"cell": {"a": 11.654, "b": 4.001, "c": 11.179}, "sites": [["Bi", "4c", 0.0194, 0.25, 0.1735], ["Bi", "4c", 0.3444, 0.25, 0.967], ["S", "4c", 0.0476, 0.25, 0.6282], ["S", "4c", 0.2102, 0.25, 0.309], ["S", "4c", 0.3786, 0.25, 0.5564]], "relaxed_in": "r²SCAN", "starting_structure": "a measured one from the Crystallography Open Database", "before_relaxation": {"space_group": "Pnma", "cell": {"a": 11.354, "b": 3.991, "c": 11.188}, "sites": [["Bi", "4c", 0.0167, 0.25, 0.1744], ["Bi", "4c", 0.3408, 0.25, 0.9659], ["S", "4c", 0.0492, 0.25, 0.6287], ["S", "4c", 0.2171, 0.25, 0.308], ["S", "4c", 0.3752, 0.25, 0.5575]]}}, "values": {"volume_Å3_per_atom": 26.06, "density_g_per_cm3": 6.55, "formation_energy_eV_per_atom": -0.427, "cohesive_energy_eV_per_atom": 3.11, "band_gap_eV": 1.71, "least_direct_gap_eV": 1.72, "formation_energy_with_spin_orbit_eV_per_atom": -0.302, "band_gap_with_spin_orbit_eV": 1.21, "magnetic_order": "none"}, "measured": ["Measured at an unlisted temperature: a = 11.354 Å, b = 3.991 Å and c = 11.188 Å (Kyono and Kimata, American Mineralogist 89, 932, 2004; COD 9003474). The relaxed volume is 2.8% larger. In the measured cell, the relaxed fractional coordinates put every atom within 0.08 Å of its measured place."], "notes_on_the_results": {"notes": ["Relaxed Bi₂S₃: space group Pnma, 20 atoms in the primitive cell, 26.06 Å³ per atom, 6.55 g/cm³", "Neighbours: Bi1 has 6 S (3 at 2.67 to 2.69 and 3 at 3.05 to 3.09 Å) [1 more S at 3.61 Å]. Bi2 has 7 S (5 at 2.60 to 2.97 and 2 at 3.43 Å). S1 has 5 Bi (1 at 2.60, 2 at 2.97 and 2 at 3.09 Å). S2 has 3 Bi (1 at 2.69 and 2 at 2.74 Å). S3 has 5 Bi (2 at 2.67, 1 at 3.05 and 2 at 3.43 Å, the nearest two 97° apart).", "The strongest bonds, judged by their lengths, form layers, and the shortest contact between those is S–S at 3.39 Å.", "Formation energy: −0.427 eV per atom, from rhombohedral Bi (space group R-3m) and orthorhombic S₈ (space group Fddd).", "Magnetism: no moments survive from a start with parallel spins.", "Band gap (r²SCAN): 1.71 eV, indirect, from a point near k = (0.34, 0, 0.11) to a point near k = (0, 0, 0.28). At their nearest, the two edges' k-points lie 0.21 Å⁻¹ apart. The least direct gap is 1.72 eV, at a point near k = (0, 0, 0.22). Here k is in the reciprocal axes of the conventional cell.", "Band gap in r²SCAN, with spin–orbit coupling: 1.21 eV, against 1.71 eV without it. With it the least direct gap is 1.23 eV.", "In r²SCAN the coupling raises the formation energy by 0.125 eV per atom, to −0.302."]}, "run_times": {"this_calculation": ["r²SCAN single point, 2 runs (20 atoms): 9 s (12 k-points) and 64 s (20 k-points, spin-polarised) on 4 vCPUs (Intel Xeon).", "r²SCAN relaxation, 2 runs (20 atoms): 22 s (84 k-points, 2 steps) and 40 s (20 k-points, 8 steps) on 16 vCPUs (Intel Xeon).", "r²SCAN single point with band energies, 3 runs (20 atoms, 20 k-points): from 16 s (bands at 59 k-points) to 36 s (bands at 37 k-points) on 16 vCPUs (Intel Xeon), summing to 75 s.", "r²SCAN single point with band energies (20 atoms, 20 k-points, bands at 13 k-points): 18 s on 4 vCPUs (Intel Xeon).", "r²SCAN+SOC single point with band energies, 2 runs (20 atoms, 12 k-points): 4.0 min (bands at 15 k-points) and 20 min (with a search for the band edges over many further k-points) on 16 vCPUs (Intel Xeon).", "Together these used 7.0 vCPU-hours."]}}